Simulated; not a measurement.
{"formula": "Na3Ag3ZnCl8", "space_group": "R-3m", "property": "relaxed structure and formation energy", "method": {"name": "r²SCAN", "program": "dft", "known_error": "On oxides and halides in our tests, it missed measured formation enthalpies by 0.07 eV per atom and volumes by 1% on average. Its competing phases and elements may have used any of our builds. Put on one zero, their energies agreed within 0.13 meV per atom in nine of ten, but about one magnetic run in fifty ended in another state."}, "notes": ["A learned potential took the relaxation's first steps, and DFT finished it. No distortion of lower symmetry was looked for, except any that an order of spins or orbitals brings, so the crystal may be unstable against one.", "The hull is built from a list of measured and predicted phases of these elements, in the same method. Most of those were relaxed by a learned potential and then loosely by DFT, which in a few left the potential's cell as it was.", "In our tests the cohesive energies of 22 transition metals missed by 0.4 eV per atom on average, and a compound carries its elements' errors in proportion.", "A label such as Cl1 counts that element's sites, in the structure's order.", "The formation energy is relative to bcc Na, fcc Ag, hcp Zn and Cl₂ molecules.", "Our list of phases has no other structure of this formula, so none was compared.", "r²SCAN puts Cu's and Ag's filled d levels too high, so such a compound's gap is typically 1 to 2 eV too narrow, and can close."], "structure": {"cell": {"a": 7.834, "c": 19.205}, "sites": [["Na", "9d", 0.5, 0, 0.5], ["Ag", "9e", 0.5, 0, 0], ["Zn", "3a", 0, 0, 0], ["Cl", "6c", 0, 0, 0.2502], ["Cl", "18h", 0.1504, 0.8496, 0.0745]], "relaxed_in": "r²SCAN", "before_relaxation": {"source": "a calculated one from the Alexandria database", "space_group": "C2/m", "cell": {"a": 13.799, "b": 7.864, "c": 7.916, "beta": 124.69}, "sites": [["Na", "2a", 0, 0, 0], ["Na", "4f", 0.25, 0.25, 0.5], ["Ag", "2d", 0, 0.5, 0.5], ["Ag", "4e", 0.25, 0.25, 0], ["Zn", "2c", 0, 0, 0.5], ["Cl", "4i", 0.2234, 0, 0.7277], ["Cl", "4i", 0.2476, 0, 0.2451], ["Cl", "8j", 0.0012, 0.2271, 0.2793]]}}, "values": {"formation_energy_eV_per_atom": -1.356, "energy_above_hull_meV_per_atom": 25, "cohesive_energy_eV_per_atom": 2.94, "band_gap_eV": 3.27, "gap_is_direct": true, "least_direct_gap_eV": 3.27, "density_g_per_cm3": 3.62, "volume_Å3_per_atom": 22.69, "magnetic_order": "none", "dimensions_of_bonding": 3, "is_polar": false, "nearest_neighbours_Å": {"Zn–Cl": 2.49, "Ag–Cl": 2.77, "Na–Cl": 2.77}, "neighbours": {"Na": "6 Cl (2 at 2.77 and 4 at 2.79 Å) [NaCl₆ octahedron, angles 79 to 101°]", "Ag": "6 Cl (2 at 2.77 and 4 at 2.78 Å) [AgCl₆ octahedron, angles 79 to 101°]", "Zn": "6 Cl at 2.49 Å [ZnCl₆ octahedron]", "Cl1": "3 Ag at 2.77 Å and 3 Na at 2.77 Å", "Cl2": "1 Zn at 2.49 Å, 2 Ag at 2.78 Å and 2 Na at 2.79 Å"}, "shortest_distances_of_other_pairs_Å": {"Na–Na": 3.92, "Ag–Ag": 3.92, "Ag–Zn": 3.92, "Na–Ag": 3.92, "Na–Zn": 3.92}, "lowest_mixture_of_other_formulas": [{"formula": "Na2ZnCl4", "space_group": "Pnma", "share_of_atoms": 0.467, "formation_energy_eV_per_atom": -1.811, "structure_is_from": "the Materials Project"}, {"formula": "AgCl", "space_group": "Fm-3m", "share_of_atoms": 0.4, "formation_energy_eV_per_atom": -0.642, "structure_is_from": "the Materials Project"}, {"formula": "NaCl", "space_group": "Fm-3m", "share_of_atoms": 0.133, "formation_energy_eV_per_atom": -2.098, "structure_is_from": "the Materials Project"}], "energy_above_that_mixture_meV_per_atom": 25}, "notes_on_the_results": {"notes": ["The crystal's relaxation began in space group C2/m with 15 atoms in the primitive cell, and ended within 0.03 Å of the higher symmetry of space group R-3m.", "Through its 6 Cl, Na shares edges with 4 Na, 4 Ag and 2 Zn, and corners with 6 Ag. Through its 6 Cl, Ag shares edges with 4 Na, 4 Ag and 2 Zn, and corners with 6 Na. Through its 6 Cl, Zn shares edges with 6 Na and 6 Ag.", "No moments survive from a start with parallel spins.", "The band gap is direct, at Γ."]}, "run_times": {"relaxation_and_ground_state": ["The learned potential PET-MAD, first guess at the structure, which DFT may not use (15 atoms): 11 s on 4 vCPUs (AMD EPYC).", "r²SCAN single point (15 atoms, 3×3×3 k-mesh, spin-polarised): 27 s on 4 vCPUs (Intel Xeon).", "r²SCAN relaxation, 2 runs (15 atoms): 10 s (3×3×3 k-mesh, 6 steps) and 15 s (5×5×5 k-mesh, 2 steps) on 16 vCPUs (Intel Xeon).", "r²SCAN single point with band energies (15 atoms, 3×3×3 k-mesh, bands at 80 k-points): 11 s on 16 vCPUs (Intel Xeon).", "r²SCAN single point with band energies (15 atoms, 3×3×3 k-mesh, bands at 11 k-points): 15 s on 4 vCPUs (Intel Xeon).", "Together these used 13 vCPU-minutes."]}}